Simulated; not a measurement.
{"formula": "C13H15AlN2", "space_group": "P-1", "property": "refractive index and optical absorption", "method": {"name": "r²SCAN+rVV10 by independent particles, moved to HSE06's gap, without excitons, local fields, phonons or spin–orbit coupling", "program": "dft", "known_error": "In our tests on three crystals of molecules or rare-gas atoms the refractive index was 6 to 9% too high, partly because their relaxed cells are denser than the measured ones."}, "notes": ["Local fields, which are strong in a molecule or a molecular ion, would lower the index most along its bonds, and can halve the birefringence.", "The onsets rest on HSE06's gap, which is too narrow in such crystals, and leave out excitons, which lower a real edge and so take back much of that error, or reverse it. In our two tests, that gap lay 0.3 and 0.4 eV above the measured edge of absorption.", "Coordinates of k are in the reciprocal axes of the conventional cell.", "The remaining notes are on the crystal's structure and ground state.", "In a crystal of molecules, the gap in r²SCAN+rVV10 was typically 35 to 45% narrower than by G₀W₀ in our tests."], "values": {"refractive_index_at_long_wavelengths": 1.79, "electronic_permittivity": 3.23, "refractive_index_at_589_nm": 1.85, "refractive_index_at_589_nm_by_polarisation": {"at 40° from a": 1.68, "at 31° from b": 1.85, "at 33° from c": 2.03}, "birefringence_at_long_wavelengths": 0.285, "birefringence_at_589_nm": 0.351, "abbe_number": 14, "onset_of_direct_absorption_at_1_per_μm_eV": 2.92, "onset_above_band_gap_eV": 0.08, "onset_of_direct_absorption_at_10_per_μm_eV": 4.61, "direct_absorption_at_589_nm_per_μm": 0, "efficiency_of_an_ideal_solar_cell_0.5_μm_thick_by_direct_absorption_percent": 4.9}, "structure": {"cell": {"a": 7.855, "b": 8.55, "c": 9.358, "alpha": 107.18, "beta": 109.04, "gamma": 91.71}, "sites": [["N", "2i", 0.0387, 0.2095, 0.0287], ["N", "2i", 0.1704, 0.0257, 0.8701], ["H", "2i", 0.0113, 0.6984, 0.6948], ["H", "2i", 0.0235, 0.3785, 0.8251], ["H", "2i", 0.1281, 0.2889, 0.5929], ["H", "2i", 0.157, 0.5371, 0.5423], ["H", "2i", 0.2089, 0.0758, 0.2944], ["H", "2i", 0.2595, 0.022, 0.5412], ["H", "2i", 0.2987, 0.6261, 0.834], ["H", "2i", 0.2797, 0.8604, 0.7258], ["H", "2i", 0.3186, 0.4285, 0.0583], ["H", "2i", 0.3893, 0.9552, 0.3123], ["H", "2i", 0.42, 0.6761, 1.0391], ["H", "2i", 0.4072, 0.721, 0.5395], ["H", "2i", 0.3984, 0.1327, 0.2537], ["H", "2i", 0.4749, 0.7934, 0.9321], ["H", "2i", 0.4827, 0.6622, 0.2939], ["Al", "2i", 0.2018, 0.8884, 0.0145], ["C", "2i", 0.0835, 0.2658, 0.8002], ["C", "2i", 0.099, 0.1689, 0.8995], ["C", "2i", 0.0937, 0.383, 0.3005], ["C", "2i", 0.1414, 0.2151, 0.6713], ["C", "2i", 0.1344, 0.3482, 0.1595], ["C", "2i", 0.1896, 0.5158, 0.4347], ["C", "2i", 0.2141, 0.0671, 0.6416], ["C", "2i", 0.2249, 0.9764, 0.7429], ["C", "2i", 0.2776, 0.4525, 0.1615], ["C", "2i", 0.308, 0.0253, 0.2405], ["C", "2i", 0.3289, 0.6195, 0.434], ["C", "2i", 0.3597, 0.73, 0.9446], ["C", "2i", 0.3719, 0.5854, 0.2964]], "relaxed_in": "r²SCAN+rVV10", "starting_structure": "a measured one from the Crystallography Open Database"}, "ground_state": {"method": "r²SCAN+rVV10", "program": "dft", "energy_above_hull_meV_per_atom": 198, "magnetic_order": "none"}, "notes_on_the_results": {"notes": ["Every transition is moved up by 0.77 eV, which makes the least direct gap 2.92 eV, as in HSE06. The band gap in HSE06 is 2.84 eV, and without phonons nothing is absorbed between the two.", "The transition across r²SCAN+rVV10's least direct gap, at a point near k = (−0.55, 0.33, 0.29), is weak: its Kane energy 2|p|²/m is 0.14 eV, as a mean over polarisations. The first transition at that point whose mean Kane energy is 1 eV or more lies 1.95 eV higher.", "Some polarisation reaches 1 per μm at 2.92 eV, and each has done so by 3.79 eV. But they don't all reach it at once until 4.26 eV.", "Up to 10 eV, the mean ε₂, smoothed by 0.1 eV, has peaks of 0.70 at 3.3 eV, 3.9 at 5.1 eV, 3.4 at 6.0 eV and 3.9 at 6.5 eV.", "The mean indices, the absorption, its onsets and the efficiency are from n and k averaged over the three principal polarisations, whose permittivities are the eigenvalues of the complex tensor. The electronic permittivity is the mean of those eigenvalues in the static limit, and so needn't be the mean index squared.", "Sunlight (AM1.5G) offers 2.8 mA/cm² above the band gap of 2.84 eV, of which a film 500 nm thick on a mirror, with no reflection at its front, absorbs 2.1 by direct transitions. With only the radiative loss of a perfect absorber with that gap, a film's efficiency would be 4.9%.", "The remaining notes are on the crystal's structure and ground state.", "Its volume ends 6% smaller than in the measured structure from which it began. The calculation leaves out thermal and zero-point expansion."]}, "run_times": {"this_property": ["HSE06 single point with band energies (62 atoms, 18 k-points, bands at 7 k-points): 25 s on 32 vCPUs (AMD EPYC).", "r²SCAN+rVV10 single point with independent-particle optics (62 atoms, 36 k-points, 222 bands, k·p interpolation between the k-points): 48 s on 16 vCPUs (AMD EPYC).", "r²SCAN+rVV10 single point with independent-particle optics (62 atoms, 36 k-points, 1 k-point for the optics, 79 empty bands): 30 s on 16 vCPUs (AMD EPYC).", "Together these used 34 vCPU-minutes."]}}